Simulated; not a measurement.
{"formula": "Mg6Ga8Al", "space_group": "R-3", "property": "orbital make-up of the electronic states", "method": {"name": "r²SCAN, with Löwdin's projections of the states", "program": "our DFT code", "known_error": "In our tests on 61 crystals, our DFT code and VASP agreed within 0.05 eV on a centre and 1 point on a share nine times in ten, but another choice of orbitals often changes a share by 10 to 60% of itself, and typically moves a centre by 0.1 eV, or by 0.3 for an early metal's d and 0.7 for a metal's p."}, "notes": ["Our DFT code projects the states on free atoms' orbitals, made orthogonal by Löwdin's method, and our own script averages over energy, so counts and shares are approximate.", "A shell's centre is the mean energy of the middle 80% of its filled states, over all its element's atoms, and its marks are the means around their 10% and 90% points. Its count includes its share of the bonds, so a formally empty shell has one too.", "Energies are from the Fermi level, and states are counted down to −17 eV. A shell may have gaps between its marks, so its centre is a mean and needn't be a level. Weight in a distant band can pull a mark far out, and the centre too.", "Densities of states are of both spins, and are converged to about 5%, except beside narrow peaks and in dips. Those at the Fermi level are averaged over about 0.1 eV, so beside a steep edge they take in its tail.", "The rest of the states lies in shells that aren't named, such as most elements' outer s, or in no orbital, as between the atoms. Most metals' empty p shells aren't projected on, so their neighbours' counts and shares take in part of that weight."], "structure": {"cell": {"a": 7.71, "c": 17.183}, "sites": [["Mg", "18f", 0.0141, 0.2669, 0.7227], ["Ga", "6c", 0, 0, 0.3878], ["Ga", "18f", 0.0015, 0.6088, 0.7853], ["Al", "3a", 0, 0, 0]], "relaxed_in": "r²SCAN", "starting_structure": "a calculated one from the Alexandria database"}, "values": {"filled_shells": {"Ga 4s": {"electrons_per_atom": 1.4, "centre_eV": -5.94, "lower_mark_eV": -9.3, "upper_mark_eV": -1.5}, "Ga 4p": {"electrons_per_atom": 2.5, "centre_eV": -3.16, "lower_mark_eV": -7.5, "upper_mark_eV": -0.6}, "Al 3p": {"electrons_per_atom": 2.4, "centre_eV": -2.97, "lower_mark_eV": -7.2, "upper_mark_eV": -0.6}}, "states_at_the_fermi_level_per_eV_per_atom": 0.39, "mean_states_per_eV_per_atom_in_ranges_from_the_fermi_level": {"−1.5 to 0 eV": 0.37, "−0.3 to 0 eV": 0.34, "0 to 0.3 eV": 0.38, "0 to 1.5 eV": 0.36}, "shares_at_the_fermi_level_percent": {"Ga 4p": 64, "Ga 4s": 14, "Al 3p": 7, "the rest": 15}, "states_at_the_fermi_level_per_eV_per_atom_of_its_element": {"Ga 4s": 0.1, "Ga 4p": 0.47, "Al 3p": 0.41}}, "ground_state": {"method": "r²SCAN", "program": "our DFT code", "energy_above_hull_meV_per_atom": 137, "magnetic_order": "none"}, "notes_on_the_results": {"notes": ["Within 1.5 eV of the Fermi level the density of states, per eV and atom and averaged over about 0.1 eV, is highest (0.40) at −0.45 eV. Within 1.5 eV of the Fermi level it is lowest (0.32) at +0.55 eV."]}, "run_times": {"this_property": ["Our DFT code, r²SCAN single point with density of states (15 atoms, 6×6×6 k-mesh, 11×11×11 k-mesh for the density of states): 18 s on 16 vCPUs (AMD EPYC)."]}}